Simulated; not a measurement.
{"formula": "TlLuTe2", "space_group": "R-3m", "property": "orbital make-up of the electronic states", "method": {"name": "r²SCAN+rVV10, with Löwdin's projections of the states", "program": "our DFT code", "known_error": "In our tests on 61 crystals, our DFT code and VASP agreed within 0.05 eV on a centre and 1 point on a share nine times in ten, but another choice of orbitals often changes a share by 10 to 60% of itself, and typically moves a centre by 0.1 eV, or by 0.3 for an early metal's d and 0.7 for a metal's p."}, "notes": ["Our DFT code projects the states on free atoms' orbitals, made orthogonal by Löwdin's method, and our own script averages over energy, so counts and shares are approximate.", "A shell's centre is the mean energy of the middle 80% of its filled states, over all its element's atoms, and its marks are the means around their 10% and 90% points. Its count includes its share of the bonds, so a formally empty shell has one too.", "The shares of the highest filled and the lowest empty state are means over any states that are degenerate with them. Those within 0.3 eV can differ, since a flatter band nearby can outweigh that state.", "The rest of the states lies in shells that aren't named, such as most elements' outer s, or in no orbital, as between the atoms. Most metals' empty p shells aren't projected on, so their neighbours' counts and shares take in part of that weight.", "The d shell of Lu is wide enough to take in part of the neighbours' states, so its weight in the filled states can be too high.", "r²SCAN puts Lu's filled 4f levels too high, so their centre is too shallow.", "These states are calculated without spin–orbit coupling, which would split Lu 4f, Te 5p and Tl 6p.", "The remaining notes are on the crystal's structure and ground state.", "Without spin–orbit coupling, a narrow gap in r²SCAN+rVV10 of a compound of Sb, Te, Hg or Tl can be too wide as well as too narrow.", "With spin–orbit coupling a gap in r²SCAN+rVV10 is usually too narrow, so it needn't be nearer the real one than the gap without."], "structure": {"cell": {"a": 4.336, "c": 24.289}, "sites": [["Tl", "3a", 0, 0, 0], ["Lu", "3b", 0, 0, 0.5], ["Te", "6c", 0, 0, 0.2369]], "relaxed_in": "r²SCAN+rVV10", "starting_structure": "a calculated one from the Materials Project"}, "values": {"filled_shells": {"Tl 6s": {"electrons_per_atom": 1.9, "centre_eV": -5.62, "lower_mark_eV": -6.9, "upper_mark_eV": -2.0}, "Tl 6p": {"electrons_per_atom": 1.0, "centre_eV": null, "lower_mark_eV": null, "upper_mark_eV": -2.3}, "Lu 5d": {"electrons_per_atom": 1.9, "centre_eV": null, "lower_mark_eV": null, "upper_mark_eV": -2.0}, "Lu 4f": {"electrons_per_atom": 14.0, "centre_eV": -5.94, "lower_mark_eV": -6.0, "upper_mark_eV": -5.9}, "Te 5s": {"electrons_per_atom": 1.7, "centre_eV": -11.5, "lower_mark_eV": -12.3, "upper_mark_eV": -9.8}, "Te 5p": {"electrons_per_atom": 4.5, "centre_eV": -2.96, "lower_mark_eV": -5.0, "upper_mark_eV": -1.7}}, "shares_within_0.3_eV_of_the_valence_band_top_percent": {"Te 5p": 73, "Tl 6s": 22, "Lu 5d": 2, "Tl 6p": 2, "Te 5s": 1, "the rest": 1}, "shares_within_0.3_eV_of_the_conduction_band_bottom_percent": {"Lu 5d": 69, "Tl 6p": 8, "Te 5p": 7, "Te 5s": 1, "the rest": 14}, "shares_of_the_highest_filled_state_percent": {"Te 5p": 76, "Tl 6s": 23, "the rest": 1}, "shares_of_the_lowest_empty_state_percent": {"Lu 5d": 66, "Tl 6p": 10, "Te 5p": 5, "Te 5s": 1, "the rest": 17}}, "ground_state": {"method": "r²SCAN+rVV10", "program": "our DFT code", "energy_above_hull_meV_per_atom": 0, "magnetic_order": "none"}, "notes_on_the_results": {"notes": ["Part of Tl 6p lies far down, among the s bands, which pull its lower mark down to −11.6 eV, and can pull its centre too, which comes out at −4.98 eV, so neither is given as a value.", "Part of Lu 5d lies far down, among the s bands, which pull its lower mark down to −11.1 eV, and can pull its centre too, which comes out at −3.86 eV, so neither is given as a value.", "Energies are from the valence-band top, and states are counted down to −12 eV, or −17 for Tl 6s, Tl 6p, Lu 5d, Te 5s and Te 5p. A shell may have gaps between its marks, so its centre is a mean and needn't be a level. Weight in a distant band can pull a mark far out, and the centre too."]}, "run_times": {"this_property": ["Our DFT code, r²SCAN+rVV10 single point with density of states (4 atoms, 8×8×8 k-mesh, 15×15×15 k-mesh for the density of states): 12 s on 16 vCPUs (AMD EPYC)."]}}